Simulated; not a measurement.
{"formula": "Na2Zn3(SeO3)4", "space_group": "C2/c", "property": "formation and cohesive energy", "units": {"formation energy": "eV per atom", "cohesive energy": "eV per atom"}, "notes": ["The measured volume is a single paper's, mostly at room temperature, and other papers' can differ from it by 1 or 2%.", "These energies are for 0 K, without zero-point motion, and without spin–orbit coupling unless their method names it.", "The starting structure is a measured one from the Crystallography Open Database, with 42 atoms in the primitive cell.", "A method without structure_from relaxed the crystal itself. Its time sums all of its runs on this crystal, with any search of magnetic orders. A method with structure_from starts from that ground state, whose runs its time leaves out, and so does one with relaxed_again_from, which then relaxes the crystal by its own method. Runs on elements and free atoms, which many crystals share, are mostly left out too. Machines differ, so like runs' times can differ severalfold. K-points are counted before symmetry."], "calculated": {"the local density approximation": [{"method": "LDA", "program": "our DFT code", "notes": ["Its PAW files were made for PBE, and in tests two programs' LDA formation energies typically differed by 0.01 eV per atom, and by 0.02 in oxides."], "values": {"formation energy": -1.43}, "volume_above_measured_percent": -6.8, "vCPU_hours": 0.76, "longest_run": "Our DFT code, LDA single point with band energies (42 atoms, 16 k-points, bands at 67 k-points): 77 s on 16 vCPUs (Intel Xeon)"}], "GGAs": [{"method": "BLYP", "program": "our DFT code", "values": {"formation energy": -1.213}, "volume_above_measured_percent": 13.6, "vCPU_hours": 0.69, "longest_run": "Our DFT code, BLYP single point (42 atoms, 16 k-points, spin-polarised): 54 s on 4 vCPUs (AMD EPYC)"}, {"method": "PBE", "program": "VASP 6.6.1", "values": {"formation energy": -1.191}, "volume_above_measured_percent": 8.4}, {"method": "PBE", "program": "our DFT code", "values": {"formation energy": -1.195}, "volume_above_measured_percent": 8.3, "vCPU_hours": 0.79, "longest_run": "Our DFT code, PBE single point (42 atoms, 16 k-points, spin-polarised): 52 s on 4 vCPUs (AMD EPYC)"}, {"method": "PBEsol", "program": "our DFT code", "values": {"formation energy": -1.243}, "volume_above_measured_percent": 0.4, "vCPU_hours": 1.1, "longest_run": "Our DFT code, PBEsol single point with band energies (42 atoms, 16 k-points, bands at 27 k-points): 62 s on 16 vCPUs (Intel Xeon)"}, {"method": "PBEsol", "program": "VASP 6.6.1", "values": {"formation energy": -1.241}, "volume_above_measured_percent": 0.9}, {"method": "revPBE", "program": "our DFT code", "values": {"formation energy": -1.086}, "volume_above_measured_percent": 16.6, "vCPU_hours": 0.63, "longest_run": "Our DFT code, revPBE single point (42 atoms, 72 k-points): 60 s on 16 vCPUs (Intel Xeon)"}, {"method": "RPBE", "program": "our DFT code", "values": {"formation energy": -1.084}, "volume_above_measured_percent": 18.3, "vCPU_hours": 1.0, "longest_run": "Our DFT code, RPBE relaxation (42 atoms, 16 k-points, 7 steps): 90 s on 16 vCPUs (Intel Xeon)"}], "GGAs with dispersion forces": [{"method": "BEEF-vdW", "program": "VASP 6.6.1", "values": {"formation energy": -1.203}, "volume_above_measured_percent": 9.5}, {"method": "optB86b-vdW", "program": "VASP 6.6.1", "values": {"formation energy": -1.288}, "volume_above_measured_percent": 0.3}, {"method": "optB88-vdW", "program": "VASP 6.6.1", "values": {"formation energy": -1.331}, "volume_above_measured_percent": 1.1}, {"method": "PBE+D3", "program": "our DFT code", "values": {"formation energy": -1.224}, "volume_above_measured_percent": 1.1, "vCPU_hours": 0.82, "longest_run": "Our DFT code, PBE+D3 single point (42 atoms, 16 k-points, spin-polarised): 51 s on 4 vCPUs (AMD EPYC)"}, {"method": "rev-vdW-DF2", "program": "VASP 6.6.1", "values": {"formation energy": -1.277}, "volume_above_measured_percent": 1.1}, {"method": "revPBE+D3", "program": "our DFT code", "values": {"formation energy": -1.148}, "volume_above_measured_percent": 0.7, "vCPU_hours": 1.1, "longest_run": "Our DFT code, revPBE+D3 single point (42 atoms, 72 k-points): 67 s on 16 vCPUs (Intel Xeon)"}, {"method": "rVV10", "program": "VASP 6.6.1", "values": {"formation energy": -1.291}, "volume_above_measured_percent": 2.2}, {"method": "vdW-DF-cx", "program": "VASP 6.6.1", "values": {"formation energy": -1.245}, "volume_above_measured_percent": 0.3}, {"method": "vdW-DF2", "program": "VASP 6.6.1", "values": {"formation energy": -1.326}, "volume_above_measured_percent": 8.9}, {"method": "vdW-DF3-opt2", "program": "VASP 6.6.1", "values": {"formation energy": -1.302}, "volume_above_measured_percent": -0.2}], "meta-GGAs": [{"method": "LAK", "program": "VASP 6.6.1", "values": {"formation energy": -1.376}, "volume_above_measured_percent": 1.6}, {"method": "MS2", "program": "VASP 6.6.1", "values": {"formation energy": -1.221}, "volume_above_measured_percent": 0.9}, {"method": "revTPSS", "program": "VASP 6.6.1", "notes": ["In our tests this functional took one or more elements, which it isn't run on, to energies that seem too low by over 0.1 eV per atom. A compound could do the same."], "values": {"formation energy": -1.158}, "volume_above_measured_percent": 2.7}, {"method": "r²SCAN", "program": "our DFT code", "values": {"formation energy": -1.309, "cohesive energy": 3.73}, "volume_above_measured_percent": 0.3, "vCPU_hours": 0.69, "longest_run": "Our DFT code, r²SCAN single point (42 atoms, 72 k-points): 39 s on 16 vCPUs (Intel Xeon)"}, {"method": "r²SCAN", "program": "VASP 6.6.1", "values": {"formation energy": -1.314, "cohesive energy": 3.71}, "volume_above_measured_percent": 0.0}, {"method": "r²SCAN+D3", "program": "our DFT code", "values": {"formation energy": -1.329}, "volume_above_measured_percent": -2.8, "vCPU_hours": 0.9, "longest_run": "Our DFT code, r²SCAN+D3 single point (42 atoms, 72 k-points): 60 s on 16 vCPUs (Intel Xeon)"}, {"method": "r²SCAN+D4", "program": "our DFT code", "values": {"formation energy": -1.339}, "volume_above_measured_percent": -2.2, "vCPU_hours": 1.0, "longest_run": "Our DFT code, r²SCAN+D4 single point with band energies (42 atoms, 16 k-points, bands at 30 k-points): 60 s on 16 vCPUs (Intel Xeon)"}, {"method": "r²SCAN+rVV10", "program": "our DFT code", "values": {"formation energy": -1.345, "cohesive energy": 3.84}, "volume_above_measured_percent": -3.3, "vCPU_hours": 0.79, "longest_run": "Our DFT code, r²SCAN+rVV10 single point with band energies (42 atoms, 16 k-points, bands at 26 k-points): 36 s on 16 vCPUs (Intel Xeon)"}, {"method": "SCAN", "program": "VASP 6.6.1", "values": {"formation energy": -1.335}, "volume_above_measured_percent": -1.1}], "hybrid functionals": [{"method": "B3LYP", "program": "our DFT code", "values": {"formation energy": -1.278}, "volume_above_measured_percent": 8.6, "vCPU_hours": 2.1, "longest_run": "Our DFT code, B3LYP relaxation (42 atoms, 9 k-points, 8 steps): 2.1 min on 16 vCPUs (AMD EPYC)"}, {"method": "HSE06", "program": "our DFT code", "values": {"formation energy": -1.23}, "volume_above_measured_percent": 4.5, "vCPU_hours": 2.6, "longest_run": "Our DFT code, HSE06 relaxation (42 atoms, 9 k-points, 9 steps): 3.5 min on 16 vCPUs (Intel Xeon)"}, {"method": "HSE06", "program": "VASP 6.6.1", "values": {"formation energy": -1.222}, "volume_above_measured_percent": 4.8}, {"method": "HSE06+D3", "program": "our DFT code", "values": {"formation energy": -1.258}, "volume_above_measured_percent": -2.9, "vCPU_hours": 1.9, "longest_run": "Our DFT code, HSE06+D3 relaxation (42 atoms, 9 k-points, 9 steps): 1.9 min on 16 vCPUs (AMD EPYC)"}, {"method": "HSEsol", "program": "our DFT code", "values": {"formation energy": -1.281}, "volume_above_measured_percent": -1.1, "vCPU_hours": 6.8, "longest_run": "Our DFT code, HSEsol relaxation (42 atoms, 9 k-points, 7 steps): 18 min on 16 vCPUs (AMD EPYC)"}, {"method": "PBE0", "program": "our DFT code", "values": {"formation energy": -1.236}, "volume_above_measured_percent": 4.2, "vCPU_hours": 2.8, "longest_run": "Our DFT code, PBE0 relaxation (42 atoms, 9 k-points, 9 steps): 5.1 min on 16 vCPUs (Intel Xeon)"}, {"method": "r²SCAN0", "program": "our DFT code", "values": {"formation energy": -1.317}, "volume_above_measured_percent": -0.9, "vCPU_hours": 2.6, "longest_run": "Our DFT code, r²SCAN0 relaxation (42 atoms, 9 k-points, 7 steps): 2.8 min on 16 vCPUs (Intel Xeon)"}, {"method": "r²SCANh", "program": "our DFT code", "values": {"formation energy": -1.312}, "volume_above_measured_percent": -0.1, "vCPU_hours": 1.9, "longest_run": "Our DFT code, r²SCANh relaxation (42 atoms, 9 k-points, 5 steps): 1.8 min on 16 vCPUs (Intel Xeon)"}]}, "without_a_value": [{"methods": ["AM05 in VASP"], "why": "It ran, and gave no value of this that we count. Its report says: Elemental O couldn't be calculated in AM05, so there is no formation energy."}, {"methods": ["r²SCAN in ABINIT"]}, {"methods": ["r²SCAN-L in VASP"], "why": "Our set-up doesn't run it."}, {"methods": ["OFR2 in VASP"], "why": "Our set-up doesn't run it."}]}